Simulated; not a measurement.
{"formula": "Ag4P2S7", "space_group": "C2/c", "property": "large polarons", "method": {"name": "r²SCAN, by Fröhlich's model and Feynman's solution of it, from the band masses, the Born charges and the vibrations at Γ", "program": "dft", "known_error": "In our tests on six simple semiconductors and halides, the electrons' coupling lay within 20% of the value that follows from measurements in five (listed by Devreese, arXiv:cond-mat/0004497) and was half of it in CuCl (whose measured phonon we took from memory), and holes, edges of d or f bands and compounds of Pb, Bi or Po weren't tested."}, "notes": ["Masses are in electron masses, at the polar phonons' energy from each band edge, and α is the Fröhlich coupling. The model leaves out short-range forces, which can trap a carrier whatever its α.", "Here k is in the reciprocal vectors of the cell that is given.", "The remaining notes are on the crystal's structure and ground state.", "r²SCAN puts Cu's and Ag's filled d levels too high, so such a compound's gap is typically 0.6 to 1.1 eV too narrow, and can close."], "caution": "Some of these results are doubtful; see the notes after them.", "structure": {"cell": {"a": 10.881, "b": 6.547, "c": 16.333, "beta": 106.73}, "sites": [["Ag", "8f", 0.0394, 0.2153, 0.0538], ["Ag", "8f", 0.2421, 0.2084, 0.662], ["P", "8f", 0.1088, 0.1779, 0.8567], ["S", "4e", 0, -0.0024, 0.25], ["S", "8f", 0.0047, 0.3654, 0.5993], ["S", "8f", 0.1731, 0.064, 0.4359], ["S", "8f", 0.2439, 0.1786, 0.1766]], "relaxed_in": "r²SCAN", "starting_structure": "a measured one from the Crystallography Open Database"}, "values": {"electron_frohlich_coupling": null, "electron_polaron_binding_meV": null, "electron_polaron_mass_m_e": null, "hole_frohlich_coupling": null, "hole_polaron_binding_meV": null, "hole_polaron_mass_m_e": null, "mean_longitudinal_polar_phonon_meV": null}, "ground_state": {"method": "r²SCAN", "program": "dft", "energy_above_hull_meV_per_atom": 0, "magnetic_order": "none"}, "notes_on_the_results": {"notes": ["A polar vibration is so soft that the coupling depends on small errors in the forces. The lowest polar one lies at 25 cm⁻¹, and its kinetic energy is 86% Ag and 13% S. Adding (2.5 meV)² to the square of each vibration's energy changes the coupling by more than our limit of 8%.", "ε∞ is 6.17 and ε₀ is 9.81, and 1/ε∞ − 1/ε₀, as a mean over directions, is 0.0594. The longitudinal polar modes that screen most lie between 6 and 72 meV. One mean stands for them only roughly. Of all this, only ε∞ counts as a value.", "Electrons, at a point near k = (0.86, 0, 0.06): the conductivity mass is 0.94, and α uses ⟨√m⟩² = 1.0. Summed over the polar modes, α is 1.84, and with a mean phonon of 18 meV the length √(ħ/2mω) is 14.2 Å. The polaron is bound by 34.7 meV, and its mass is 1.4. With the band's anisotropy, the coupling is taken to add to the polaron's mass as α = 2.04 would in a round band. By direction and band, the masses run from about 0.61 to 2.5 or more, so one mass stands for them only roughly. None of these numbers for the electrons counts as a value, since they rest on that soft vibration, and since in r²SCAN another valley at Γ, or a flat stretch of the band, lies within 0.05 eV of their edge, and the model leaves that out.", "Holes, at the zone-boundary point k = (1, 0, 0): the conductivity mass is 0.85, and α uses ⟨√m⟩² = 2.5. Summed over the polar modes, α is 2.98, and with a mean phonon of 17 meV the length √(ħ/2mω) is 9.4 Å. The polaron is bound by 53.1 meV, and its mass is 1.8. With the band's anisotropy, the coupling is taken to add to the polaron's mass as α = 3.52 would in a round band. By direction and band, the masses run from about 0.52 to 13 or more, so one mass stands for them only roughly. None of these numbers for the holes counts as a value, since they rest on that soft vibration, and since in some directions their band turns back short of the energy at which its mass is fitted, which can make the conductivity mass several times too light."]}, "run_times": {"this_property": ["r²SCAN DFPT Γ-point phonons, permittivity and Born charges with their ground state (26 atoms, 32 k-points, further k-points of its own for the field's response): 2.5 min on 16 vCPUs (AMD EPYC).", "r²SCAN single point with band energies, 2 runs (26 atoms, 15 k-points): 31 s (bands at 105 k-points) and 51 s (bands at 196 k-points) on 16 vCPUs (AMD EPYC).", "r²SCAN single point with band energies, 2 runs (26 atoms, 15 k-points, bands at 5 k-points): 18 s each on 4 vCPUs (AMD EPYC).", "Together these used 64 vCPU-minutes."]}}